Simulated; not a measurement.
{"formula": "MnWO4", "space_group": "P2/c", "property": "the optical frequencies, with the atoms that move in each", "method": {"name": "lattice dynamics at Γ, starting from the crystal as relaxed in optB88-vdW", "program": "VASP 6.6.1", "run_in": "optB88-vdW", "as_run": ["VASP calculated the vibrations at Γ from displacements in optB88-vdW, for the relaxed crystal, in its magnetic order."], "in_general": "The harmonic frequencies at the zone centre of the primitive cell are calculated in the ground state's own method and magnetic order, for a metal or an insulator. They leave out the longitudinal shift, anharmonicity and the rest of the zone, so they can't show that a crystal is stable. Against 15 or more crystals' measurements, r²SCAN's and HSE06's highest frequency was typically 2 or 3% off, more if soft. Our DFT code gives the force constants, or VASP the forces on displaced atoms, from which our own scripts take them. The scripts impose the crystal's symmetry and the acoustic sum rule, and find the modes."}, "notes": ["VASP calculated the vibrations at Γ from displacements in optB88-vdW, for the relaxed crystal, in its magnetic order."], "structure": {"cell": {"a": 4.751, "b": 5.76, "c": 5.011, "beta": 91.01}, "sites": [["Mn", "2e", 0, 0.1767, 0.25], ["W", "2f", 0.5, 0.6784, 0.25], ["O", "4g", 0.2431, 0.1243, 0.5996], ["O", "4g", 0.2837, 0.3937, 0.0618]], "relaxed_in": "optB88-vdW", "starting_structure": "a measured one from the Crystallography Open Database"}, "values": {"lowest_optical_vibration_at_Γ_in_cm⁻¹": 95, "highest_vibration_at_Γ_without_the_longitudinal_shift_in_cm⁻¹": 785}, "notes_on_the_results": {"notes": ["Optical vibrations at Γ in cm⁻¹, each with the element that has the largest share of its kinetic energy: 95 (83% W), 123 (60% W), 159 (51% Mn), 160 (45% O), 177 (61% O), 178 (81% Mn), 183 (55% Mn), 196 (68% Mn), 212 (67% Mn), 238 (85% O), 262 (75% O), 267 (96% O), 278 (37% Mn), 283 (56% O), 300 (81% O), 304 (96% O), 327 (88% O), 332 (98% O), 359 (91% O), 387 (97% O), 411 (99% O), 434 (97% O), 454 (96% O), 481 (99% O), 518 (90% O), 518 (99% O), 622 (97% O), 623 (96% O), 654 (97% O), 708 (90% O), 731 (92% O), 778 (99% O), 785 (96% O). In a polar crystal these are the transverse frequencies.", "Each element's frequency in cm⁻¹, if one of its atoms moved in every primitive cell, all in step, with the other atoms held, as a root mean square over sites and directions: Mn 199, W 237 and O 479. The root mean square of all the frequencies at Γ, with the three acoustic ones as zero, is 411 cm⁻¹."]}, "run_times": {"this_calculation": ["VASP, optB88-vdW forces in one displaced cell for Γ phonons, 18 runs (24 atoms, 90 k-points, spin-polarised): 16 to 31 min each on 16 vCPUs, summing to 6.3 h."]}}